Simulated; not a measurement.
{"formula": "SrTiO3", "space_group": "P4mm", "property": "point defect", "of": {"defect": "Nb on Ti's site"}, "method": {"name": "HSE06 supercell at one k-point, with the atoms held where r²SCAN left them after a search in PBEsol, and corrected for its size", "program": "VASP 6.6.1, with our DFT code for the band gap and the permittivities, and pydefect 0.10.1 for the correction", "known_error": "Twenty donors' levels were 0.13 eV from measured ones on average, but the eight deeper than 0.1 eV were 0.3 off and the worst 1.2."}, "notes": ["Charges from +1 to −1 were calculated, in a supercell of 60 atoms whose images lie 9.6 Å apart. There, at one mean-value k-point, away from Γ, VASP relaxed ten defect structures with PBEsol, and then, with r²SCAN, the best at each charge that the defect held. A relaxation stops, often at its first step in the second functional, once it is predicted to gain under 4 meV more in the first or 8 meV in the second, and that gain is counted. One that runs out of steps may have up to 50 meV left. The size correction (after Kumagai and Oba) uses a static permittivity taken as 109 to over 200 by axis. In our DFT code's perturbation theory with r²SCAN a polar vibration is imaginary, at 51i cm⁻¹, so the crystal has no static permittivity of its own, and that vibration is taken as real and very soft.", "Only the nearest neighbours are listed, so longer bonds may be left out.", "A shallow level's depth isn't the hybrid's own, since the model takes its mass and permittivity from the study in r²SCAN. In such a compound of Ti, HSE06's gap may be too wide as well as too narrow, and the levels' depths err with it.", "The remaining notes are on the crystal's structure and ground state.", "The gap in r²SCAN is typically 20 to 30% too narrow, by our tests."], "caution": "Some of these results are doubtful; see the notes after them.", "structure": {"cell": {"a": 3.904, "c": 3.922}, "sites": [["Sr", "1a", 0, 0, 0], ["Ti", "1b", 0.5, 0.5, 0.4965], ["O", "1b", 0.5, 0.5, 0.0161], ["O", "2c", 0.5, 0, 0.516]], "relaxed_in": "r²SCAN", "starting_structure": "a calculated one from the Open Quantum Materials Database"}, "values": {"host_band_gap_eV": 3.36, "stable_charges": [1, 0], "transition_levels": [{"charges": "+1/0", "above_valence_band_eV": 3.36, "below_conduction_band_eV": 0.0, "kind": "shallow donor"}]}, "ground_state": {"method": "r²SCAN", "program": "our DFT code", "energy_above_hull_meV_per_atom": 0, "magnetic_order": "none"}, "notes_on_the_results": {"notes": ["By its imaginary polar vibration the perfect crystal would distort at 0 K, and these numbers are for the undistorted form.", "VASP then ran HSE06 on two of the defect's structures and on the perfect cell, with the atoms held. Those are the states that were stable in r²SCAN or might become so, with any other spin that lay lowest in PBEsol but that neither of the two could hold, and the hybrid hasn't tested any other charge. The valence-band top is the perfect cell's highest level, moved by r²SCAN's step from its k-point to the true top, and the gap of 3.4 eV is HSE06's by our DFT code.", "As the Fermi level rises through the gap, the defect's charge goes from +1 to 0. (+1/0) is shallow: no deeper state of its electron was found, and a hydrogen-like model with a calculated band mass of 0.63 free-electron masses binds it by under 0.01 eV. No negative state was found to be stable in the gap.", "Counting from the valence-band top, the study from r²SCAN's energies, in the same gap, has (+1/0) shallow, under 0.01 eV from the conduction-band bottom by a hydrogen-like model.", "At a charge of +1, it has 6 O at 1.98 Å, where Ti had 6 O at 1.88 to 2.04 Å.", "In HSE06 some of the charge is in a band at a charge of 0, so that state is left out.", "Where Nb has a partly filled d or f shell, its levels are less sure, since its structures and spins come from semilocal functionals, and a hybrid too can misplace such a shell. At a charge of −1 the extra electrons spread widely from each of the search's usual starting structures that settled in PBEsol, whose conduction band lies too low. So four distorted starting structures were relaxed again at a k-point where that band lies 0.09 eV higher. None gave a settled structure with those electrons localised in the gap. A DX centre isn't ruled out.", "These further numbers aren't settled. A state at a charge of 0 isn't counted, since some of the charge is in a band. If it is counted, then by HSE06's own states, at +1 and 0, (+1/0) lies 0.08 eV inside the conduction band. The energy of so spread an electron depends on the cell. At its one k-point, the perfect crystal's lowest empty level lies 0.32 eV above the conduction-band bottom, and the electron gains up to 0.18 eV by exchange with itself."]}, "run_times": {"this_property": ["Our DFT code, r²SCAN single point, 2 runs (5 atoms): 5 s (128 k-points) and 13 s (588 k-points) on 4 vCPUs.", "Our DFT code, HSE06 single point with band energies (5 atoms, 128 k-points, bands at 2 k-points): 11 s on 16 vCPUs (AMD EPYC).", "Our DFT code, r²SCAN single point with band energies (5 atoms, 384 k-points, bands at 4 k-points): 6 s on 4 vCPUs (AMD EPYC).", "Our DFT code, r²SCAN DFPT Γ-point phonons, permittivity and Born charges with their ground state (5 atoms, 250 k-points, further k-points of its own for the field's response): 21 s on 4 vCPUs (AMD EPYC).", "pydefect, finite-size charge corrections, 13 runs: 2 to 4 s each on 4 vCPUs (AMD EPYC), summing to 35 s.", "Its runs, timed or not, include those on the perfect crystal, and the semilocal search for the defect's structures."]}}